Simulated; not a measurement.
{"formula": "CsPbPdF6", "space_group": "Imma", "property": "magnetic ground state among collinear orders", "method": {"name": "r²SCAN", "program": "dft", "known_error": "On insulators without a U in our tests, it told rightly whether a magnet has a net moment or is an antiferromagnet in 124 of 135, missed measured ordered moments by 0.4 μB on average, and gave an order to 9 of 22 that really have none. Its competing phases and elements may have used any of our builds. Put on one zero, their energies agreed within 0.13 meV per atom in nine of ten, but about one magnetic run in fifty ended in another state."}, "notes": ["The moments are spins alone, and a site's is that within a sphere whose radius is about 0.4 of its atom's shortest bond.", "The values with spin–orbit coupling rest on a further run, with no atom moved and the spins started along c. All the others leave it out."], "caution": "Some of these results are doubtful; see the notes after them.", "structure": {"cell": {"a": 8.007, "b": 8.13, "c": 10.367}, "sites": [["Cs", "4e", 0, 0.25, 0.6574], ["Pb", "4c", 0.25, 0.25, 0.25], ["Pd", "4a", 0, 0, 0], ["F", "4e", 0, 0.25, 0.0668], ["F", "4e", 0, 0.25, 0.3747], ["F", "16j", 0.1732, 0.0258, 0.8678]], "relaxed_in": "r²SCAN", "starting_structure": "a calculated one from the Alexandria database"}, "values": {"magnetic_order": "antiferromagnetic", "kind_of_order_is_decided_in_this_method": true, "net_moment_μB_per_formula_unit": 0.0, "site_moments_μB": {"Pd": [0.54, -0.54]}, "with_spin_orbit": {"sizes_of_spin_moments_μB": {"Pd": 0.54}}, "without_it_on_the_same_k_points": {"sizes_of_spin_moments_μB": {"Pd": 0.54}}, "list_of_orders": [{"order": "the ground state's order (spins opposed in all of the Pd–Pd pairs at 4.07 Å and none at 6.55 Å)", "energy_meV_per_magnetic_atom": -126}, {"order": "spins opposed in all of the Pd–Pd pairs at 4.07 Å and all at 6.55 Å", "energy_meV_per_magnetic_atom": -126}, {"order": "parallel spins", "energy_meV_per_magnetic_atom": 0}, {"order": "spins opposed in none of the Pd–Pd pairs at 4.07 Å and half at 6.55 Å", "energy_meV_per_magnetic_atom": 0.3}]}, "ground_state": {"method": "r²SCAN", "program": "dft", "energy_above_hull_meV_per_atom": 30}, "notes_on_the_results": {"notes": ["By their coarse meshes of k-points, the list's energies can be several meV off.", "Spins are opposed in all of the Pd–Pd pairs at 4.07 Å. The spins form alternating (010) layers, 4.1 Å apart. The pairs that F bridges at over 140° are Pd–F–Pd at 4.07 Å (142°), all opposed.", "This is the lowest state found from 14 collinear starts. The list's distances and energies, per Pd, are from rougher runs with fewer k-points, on one structure close to the final one. With the two compared states relaxed and with the full k-points, this state lies 88 meV per Pd below parallel spins. The list leaves out further states, from +0.7 up.", "Parallel spins gain 18.0 meV per Pd when they are relaxed from the opposed order's symmetrised structure, with the net moment held at 2 μB in the primitive cell, instead of the 0.3 that they had reached freely. That shifts atoms by up to 0.38 Å, and the gain includes any tilts or other moves that come with it. The comparison of the orders is with that state.", "Without a U, the gap in r²SCAN of a compound with moments on an open d shell can be several times too narrow."]}}